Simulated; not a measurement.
{"series": "Core levels after adsorption of the hydrides of Ge, As, Se and Br on amorphous HfO₂ with 6.7 OH per nm²", "what_changes": "the element", "about": "These values are gathered from the members' own records, and the series may have further members that aren't given here. A pair of members is compared in the methods that have both. The methods disagree on it if two put it in opposite orders, each by more than any stated margin, and it's otherwise too close to tell if one is within that margin. Signs are counted likewise. A percentage is null where the mean size is within the margin. Agreement between methods doesn't show that they're right.", "quantities": [{"quantity": "shift of the named atom's line from the free molecule's, in eV", "methods_and_checks": ["Plane-wave PAW DFT in VASP 6.6.1, as the difference of total energies with and without a core hole, corrected on a surface for the hole's periodic images. Each functional takes the same structure, which r²SCAN+rVV10 in our DFT code relaxed, mostly from a learned potential's proposal. Each element's binding energies are tied to one measured line, so the functionals' agreement on their size shows little, and it's their changes between members that test them. The runs have a frozen core, and on our test molecules r²SCAN's 2p shifts of Al, Si, P and S were on average 6 to 7% larger than all-electron PySCF's, by up to 0.6 eV, and some metals' were off by as large a share or more. A small shift whose initial- and final-state parts nearly cancel can be off by a larger one. A member with unlike atoms of an element gives the sort that its note names. Unless the quantity names an element, that atom can be of another element from one member to the next, as the one that binds comes first. Outside metals each face has its own zero, its vacuum level, so a change of binding energy between faces includes that of their potentials, and spectra wouldn't show it as it stands. Members can differ in their site and coverage, and their own records have the known errors."], "members": [{"member": "AsH3", "note": "3d5/2 of As in AsH3, bonded to 3 H, and to Hf of the surface; counted from free AsH3's As bonded to 3 H; its sort is unchecked against measurements", "r²SCAN": -1.16, "HSE06": -1.1, "PBEsol": -1.29}, {"member": "H2Se", "note": "3d5/2 of Se in H2Se, bonded to 2 H, and to Hf of the surface; counted from free H2Se's Se bonded to 2 H; its sort is unchecked against measurements", "r²SCAN": -1.46, "HSE06": -1.4, "PBEsol": -1.59}], "agreement": {"margin": 0.1, "all methods": {"on_each_member's_sign": {"agree": 2, "disagree": 0}, "on_each_pair's_order": {"agree": 1, "disagree": 0}}, "HSE06 against r²SCAN": {"on_each_member's_sign": {"agree": 2, "disagree": 0}, "on_each_pair's_order": {"agree": 1, "disagree": 0}, "mean_difference": 0.06, "mean_absolute_difference_as_percent_of_the_mean_size": 4.6, "mean_absolute_difference_in_changes_between_members_as_percent_of_their_mean_size": 0.0}, "PBEsol against r²SCAN": {"on_each_member's_sign": {"agree": 2, "disagree": 0}, "on_each_pair's_order": {"agree": 1, "disagree": 0}, "mean_difference": -0.13, "mean_absolute_difference_as_percent_of_the_mean_size": 9.9, "mean_absolute_difference_in_changes_between_members_as_percent_of_their_mean_size": 0.0}}}, {"quantity": "shift from the substrate's own line, of a surface atom that the species has changed, in eV", "methods_and_checks": ["Plane-wave PAW DFT in VASP 6.6.1, as the difference of total energies with and without a core hole, corrected on a surface for the hole's periodic images. Each functional takes the same structure, which r²SCAN+rVV10 in our DFT code relaxed, mostly from a learned potential's proposal. Each element's binding energies are tied to one measured line, so the functionals' agreement on their size shows little, and it's their changes between members that test them. The runs have a frozen core, and on our test molecules r²SCAN's 2p shifts of Al, Si, P and S were on average 6 to 7% larger than all-electron PySCF's, by up to 0.6 eV, and some metals' were off by as large a share or more. A small shift whose initial- and final-state parts nearly cancel can be off by a larger one. A member with unlike atoms of an element gives the sort that its note names. Unless the quantity names an element, that atom can be of another element from one member to the next, as the one that binds comes first. Outside metals each face has its own zero, its vacuum level, so a change of binding energy between faces includes that of their potentials, and spectra wouldn't show it as it stands. Members can differ in their site and coverage, and their own records have the known errors."], "members": [{"member": "AsH3", "note": "4f7/2 of surface Hf bonded to 6 O, and to As of the species; its sort is unchecked against measurements", "r²SCAN": 0.24, "HSE06": 0.25, "PBEsol": 0.22}, {"member": "H2Se", "note": "4f7/2 of surface Hf bonded to 6 O, and to Se of the species; its sort is unchecked against measurements", "r²SCAN": 0.23, "HSE06": 0.25, "PBEsol": 0.2}], "agreement": {"margin": 0.1, "all methods": {"on_each_member's_sign": {"agree": 2, "disagree": 0}, "on_each_pair's_order": {"agree": 0, "disagree": 0, "too_close_to_tell": 1}}, "HSE06 against r²SCAN": {"on_each_member's_sign": {"agree": 2, "disagree": 0}, "on_each_pair's_order": {"agree": 0, "disagree": 0, "too_close_to_tell": 1}, "mean_difference": 0.015, "mean_absolute_difference_as_percent_of_the_mean_size": 6.4, "mean_absolute_difference_in_changes_between_members_as_percent_of_their_mean_size": null}, "PBEsol against r²SCAN": {"on_each_member's_sign": {"agree": 2, "disagree": 0}, "on_each_pair's_order": {"agree": 0, "disagree": 0, "too_close_to_tell": 1}, "mean_difference": -0.025, "mean_absolute_difference_as_percent_of_the_mean_size": 10.6, "mean_absolute_difference_in_changes_between_members_as_percent_of_their_mean_size": null}}}]}